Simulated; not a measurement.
{"formula": "Fe2Pd3Pt", "space_group": "Cmmm", "property": "plasma frequency and Fermi velocity", "method": {"name": "r²SCAN", "program": "The DFT code and BoltzTraP2 26.3.1", "known_error": "In our tests on 28 metals, its plasma frequencies missed the measured ones by 13% in the median and were mostly too high, most of all in the magnets Fe and FeSn, at 1.7 and 2.6 times the measured."}, "notes": ["BoltzTraP2 interpolated the bands from 2621 irreducible k-points. The sums over the Fermi surface are at 300 K, without spin–orbit coupling. The plasma frequency is Drude's, unscreened. All electrons are taken to have one mean free path λ, which isn't calculated. Correlations that make electrons heavier are left out.", "These are the figures of the magnetic order that is given, and can change much with that order.", "The remaining notes are on the crystal's structure and ground state.", "r²SCAN puts the magnetic metals Cr, Fe and Co too low in energy beside many of their compounds, so one that has been made can seem unstable, most of all where that element is among its competing phases.", "r²SCAN can give a metal moments that are too large, or that the real one lacks, and can choose the wrong order."], "values": {"plasma_frequency_eV": 5.14, "rms_fermi_velocity_1e5_m_per_s": 4.69, "resistivity_times_mean_free_path_1e-16_ohm_m2": 11.2, "lowest_plasma_frequency_eV": 4.87, "highest_plasma_frequency_eV": 5.62, "resistivity_times_mean_free_path_along_best_axis_1e-16_ohm_m2": 9.9, "resistivity_times_mean_free_path_along_worst_axis_1e-16_ohm_m2": 12.6, "spin_polarisation_of_current_percent": 51}, "structure": {"cell": {"a": 3.859, "b": 11.498, "c": 3.851}, "sites": [["Fe", "4i", 0, 0.3339, 0], ["Pd", "2c", 0.5, 0, 0.5], ["Pd", "4j", 0, 0.1697, 0.5], ["Pt", "2a", 0, 0, 0]], "relaxed_in": "r²SCAN", "starting_structure": "a calculated one from the Alexandria database"}, "ground_state": {"method": "r²SCAN", "program": "dft", "energy_above_hull_meV_per_atom": 37, "magnetic_order": "ferromagnetic"}, "notes_on_the_results": {"notes": ["The plasma frequency is 5.62 eV along a, 4.89 along b and 4.87 along c, with a root mean square of 5.14.", "The resistivity times λ is 9.90 × 10⁻¹⁶ Ω m² along a, 11.5 along c and 12.6 along b, with a harmonic mean of 11.2.", "The mean plasma frequency is 4.47 eV for the majority spin and 2.53 eV for the minority spin, which add in squares. In these sums the two spins have 0.16 and 0.50 states per eV and atom, with root-mean-square velocities of 8.26 and 2.66 × 10⁵ m/s. With one relaxation time, the current's spin polarisation is 51%, in favour of the majority spin."]}, "run_times": {"this_property": ["r²SCAN single point with band energies, 12 runs (6 atoms, 972 k-points, spin-polarised): from 12 s (bands at 483 k-points) to 41 s (bands at 320 k-points) on 16 vCPUs, summing to 5.1 min.", "BoltzTraP2, band interpolation and Boltzmann transport, 4 runs (6 atoms): from 27 s (12 bands, 375 irreducible k-points) to 82 s (12 bands, 2,621 irreducible k-points) on 4 vCPUs (AMD EPYC), summing to 3.0 min.", "Together these used 94 vCPU-minutes."]}}